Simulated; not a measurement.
{"formula": "ZnSnSb2", "space_group": "I-42d", "property": "point defect", "of": {"defect": "interstitial H"}, "method": {"name": "r²SCAN+rVV10 supercell at one k-point, searched from several starting structures in PBEsol, corrected for its size, and set against HSE06's band edges", "program": "VASP 6.6.1, with our DFT code for the band edges and the permittivity, and pydefect 0.10.1 for the correction", "known_error": "Hydrogen's levels were 0.07 eV from measured ones on average in eight semiconductors; formation energies were 0.5 eV off for Schottky and Frenkel pairs, nearly all in halides, and a like calculation of neutral oxygen vacancies was 0.8 eV off."}, "notes": ["Charges from +1 to −1 were calculated, in a supercell of 48 atoms whose images lie 11.8 Å apart. There, at one mean-value k-point, away from Γ, VASP relaxed nine defect structures with PBEsol, and then, with r²SCAN+rVV10, the best at each charge that the defect held. A relaxation stops, often at its first step in the second functional, once it is predicted to gain under 4 meV more in the first or 8 meV in the second, and that gain is counted. One that runs out of steps may have up to 50 meV left. The size correction (after Kumagai and Oba) uses a static permittivity of 15.2 to 15.4 by axis, from our DFT code's perturbation theory with r²SCAN. That functional gives this crystal a direct gap of only 0.26 eV, so the permittivity is a rough one, from a coarse k-mesh that avoids the points of high symmetry.", "H₂ is taken as no richer than at 1000 K and 1 bar, and all else is at 0 K.", "Only its likeliest places were calculated, so a lower one may have been missed. Only the nearest neighbours are listed, so longer bonds may be left out.", "The remaining notes are on the crystal's structure and ground state.", "With spin–orbit coupling a gap in r²SCAN+rVV10 is usually too narrow, so it needn't be nearer the real one than the gap without."], "caution": "The crystal's structure or ground state is in some doubt; see the notes after the results.", "structure": {"cell": {"a": 6.277, "c": 12.607}, "sites": [["Zn", "4a", 0, 0, 0], ["Sn", "4b", 0, 0, 0.5], ["Sb", "8d", 0.2234, 0.25, 0.125]], "relaxed_in": "r²SCAN+rVV10", "starting_structure": "a calculated one from the Materials Project"}, "values": {"host_band_gap_eV": 0.57, "stable_charges": [1, -1], "transition_levels": [{"charges": "+1/-1", "above_valence_band_eV": 0.34, "below_conduction_band_eV": 0.23}], "formation_energy_with_fermi_level_at_valence_band_top_eV": {"+1": 1.49, "-1": 2.18}, "formation_energy_with_fermi_level_in_mid_gap_eV": 1.78, "growth_for_these_energies": {"favours_the_defect": "most", "chemical_potentials_from_elements_at_0_K_eV": {"H": -0.71}, "in_equilibrium_with": ["H₂ gas at 1000 K and 1 bar"]}}, "ground_state": {"method": "r²SCAN+rVV10", "program": "our DFT code", "energy_above_hull_meV_per_atom": 0, "magnetic_order": "none"}, "notes_on_the_results": {"notes": ["Aligned by the mean electrostatic potential, HSE06's valence-band top lies 0.15 eV below r²SCAN+rVV10's, and its conduction-band bottom 0.19 eV above r²SCAN+rVV10's, whose gap is 0.24 eV with the supercell's settings. Spin–orbit coupling is left out, and may narrow that gap by up to a few tenths of an eV. Unless it is said below, a deep level stays put while those edges move, so its depth changes by that edge's shift.", "The level (+1/−1) takes more than one electron at once (negative U), and there the charge 0 lies 0.23 eV higher by a hydrogen-like estimate.", "At a charge of +1, it has 1 Sb at 1.75 Å and 1 Zn at 1.82 Å. At a charge of −1, it has 1 Sb at 1.76 Å.", "The remaining notes are on the crystal's structure and ground state.", "In r²SCAN+rVV10, a gap as narrow as this crystal's is often half the real one, or less."]}, "run_times": {"this_property": ["Our DFT code, r²SCAN single point, 2 runs (8 atoms): 7 s (36 k-points) and 10 s (147 k-points) on 4 vCPUs (AMD EPYC).", "Our DFT code, r²SCAN single point with band energies, 5 runs (8 atoms): from 10 s (75 k-points, bands at 4 k-points) to 23 s (5×5×5 k-mesh, bands at 61 k-points) on 4 vCPUs (AMD EPYC), summing to 68 s.", "Our DFT code, HSE06 single point with band energies, 2 runs (8 atoms, 75 k-points, bands at 3 k-points): 73 s to 1.9 min each on 16 vCPUs (AMD EPYC).", "Our DFT code, r²SCAN DFPT permittivity and Born charges with their ground state (8 atoms, 32 k-points): 4.1 min on 4 vCPUs (AMD EPYC).", "Our DFT code, r²SCAN DFPT Γ-point phonons with their ground state (8 atoms, 32 k-points): 21 min on 4 vCPUs (AMD EPYC).", "pydefect, finite-size charge corrections, 9 runs: 2 to 3 s each on 4 vCPUs, summing to 19 s.", "Its runs, timed or not, include those on the perfect crystal, and any on an element, but not those behind its hull of competing phases."]}}